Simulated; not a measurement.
{"formula": "Ba3TiS5", "space_group": "I4/mcm", "property": "surface energy and band edges", "of": {"face": "(1 1 0)", "termination": "half a plane of Ba2S2, with Ba at 1.06 Å beneath it as cut"}, "method": {"name": "r²SCAN+rVV10 on a slab, with HSE06 for the band edges that are marked so", "program": "dft", "known_error": "In our tests on ten faces, ionisation energies were on average 0.4 eV off in HSE06 and 0.8 in r²SCAN, and up to 1.1 and 1.7 too low (MgO), and seven faces' affinities 0.3 and 0.4 eV off on average, and up to 0.9 and 1.2; the surface energy is untested."}, "notes": ["The cut leaves half of one plane on each side, and a face that ends in a whole plane can have very different values.", "The cut breaks 21.8 Ba–S (3.09 to 3.49 Å) bonds per nm², for the two new faces together.", "The slab is bare and stoichiometric. A learned potential (PET-OMat) chose its cut and starting positions, from which r²SCAN+rVV10 relaxed it, with its middle held. A reconstruction may have been missed.", "The remaining notes are on the crystal's structure and ground state.", "The gap in r²SCAN+rVV10 is typically 20 to 30% too narrow, by our tests."], "values": {"surface_energy_J_per_m2": 0.78, "ionisation_energy_eV": 4.59, "electron_affinity_eV": 2.94, "ionisation_energy_hse06_eV": 4.91, "electron_affinity_hse06_eV": 2.7, "gap_at_face_eV": 1.65, "tensile_surface_stress_averaged_over_directions_N_per_m": -0.1, "outer_atoms_move_out_from_slab_middle_A": {"Ba": -0.38, "S": 0.02}}, "structure": {"cell": {"a": 8.421, "c": 13.869}, "sites": [["Ba", "4a", 0, 0, 0.25], ["Ba", "8h", 0.1612, 0.6612, 0], ["Ti", "4b", 0, 0.5, 0.25], ["S", "4c", 0, 0, 0], ["S", "16l", 0.1492, 0.6492, 0.3478]], "relaxed_in": "r²SCAN+rVV10", "starting_structure": "a measured one from the Crystallography Open Database", "slab": {"atoms": 54, "thickness_A": 17.9, "surface_cell": {"a": 9.14, "b": 9.14, "gamma": 98.7}}}, "ground_state": {"method": "r²SCAN+rVV10", "program": "dft", "energy_above_hull_meV_per_atom": 0, "magnetic_order": "none"}, "notes_on_the_results": {"notes": ["Another cut of this face gives 0.75 J/m², as the mean of its two sides."]}, "run_times": {"this_property": ["The learned potential PET-OMat, first guess at the structure, which DFT may not use (18 atoms): 10 s on 4 vCPUs (AMD EPYC).", "The learned potential PET-OMat, screening and relaxations of candidate slabs, 3 runs (at most 128 atoms): from 1.9 min (1 face) to 5.9 min (12 faces) on 16 vCPUs (AMD EPYC), summing to 11 min.", "r²SCAN+rVV10 relaxation in a fixed cell, 8 runs (4 k-points, cell with vacuum): from 19 s (36 atoms, 5 steps) to 2.0 min (108 atoms, 6 steps) on 16 vCPUs (AMD EPYC), summing to 6.5 min.", "r²SCAN+rVV10 single point, 13 runs: from 14 s (36 atoms, 24 k-points) to 70 s (108 atoms, 6 k-points, cell with vacuum) on 16 vCPUs, summing to 7.8 min.", "r²SCAN+rVV10 single point, 3 runs: from 15 s (18 atoms, 36 k-points) to 26 s (36 atoms, 4 k-points, cell with vacuum) on 4 vCPUs (AMD EPYC), summing to 61 s.", "r²SCAN+rVV10 single point with band energies, 4 runs (cell with vacuum): from 57 s (54 atoms, 9 k-points, bands at 10 k-points) to 3.2 min (108 atoms, 6 k-points, bands at 14 k-points) on 16 vCPUs (AMD EPYC), summing to 7.5 min.", "r²SCAN+rVV10 single point with band energies, 2 runs (18 atoms, bands at 1 k-point): 12 s (16 k-points) and 13 s (3×3×3 k-mesh) on 4 vCPUs (AMD EPYC).", "HSE06 single point with band energies (18 atoms, 3×3×3 k-mesh, bands at 3 k-points): 39 s on 16 vCPUs (AMD EPYC).", "HSE06 single point, 3 runs (cell with vacuum): from 7.8 min to 12 min (both of those: 36 atoms, 4 k-points) on 16 vCPUs (AMD EPYC), summing to 31 min.", "HSE06 single point (72 atoms, 2 k-points, cell with vacuum): 44 min on 32 vCPUs (AMD EPYC).", "Together these used 41 vCPU-hours.", "These runs were for 4 cuts of its faces together."]}}